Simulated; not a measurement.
{"material": "amorphous SiO₂/largely crystalline HfO₂ with an oxide layer of 75% Mo and 25% Pa", "family": "dipole layers between amorphous silica and largely crystalline hafnia", "design": {"dopant": "Pa", "codopant": "Mo", "share": 75}, "added_cations_1e14_per_cm2": {"Mo": 5.44, "Pa": 1.81}, "method": "Learned potentials made this structure. NEP89 quenched the two films, and PET-MAD relaxed them, and then, with every mass set to 25 u, melted the middle of the stack at 5000 K, held it at 3200 K for 4.5 ps, cooled it to 1400 K in 9 ps and then to 100 K, and relaxed it. r²SCAN at 500 eV (PAW, Γ point, dipole correction) then relaxed it for up to 12 steps, towards 0.12 eV/Å. Atoms tagged 0 stayed where the potentials put them, and those tagged 2 moved as one body. The undoped stacks' and crystalline oxides' values were calculated beforehand in the DFT code, with the same PAW files. A threshold shift is the vacuum step of a blank, which is the same stack with a layer of HfO₂, less this stack's.", "check_against_measurements": "This method missed its check: for six elements, differences between mean shifts were 0.32 V off, where 0.25 was allowed and predicting no change gives 0.44. That supports a large change's direction, and not its size. The other quantities are unchecked. No measured shift was compared for Mo. No measured shift was compared for Pa.", "limits": "There is no silicon channel, gate metal or fixed charge, and the layer was put at the interface by hand. The potentials have no explicit long-range electrostatics. PET-MAD's energies favour large dipoles more than r²SCAN's do, so it probably exaggerates differences between layers. The slab's free faces can set its gap. The melt's height is fixed by an assumed volume for each oxide, which the added thickness mostly repeats.", "note": "This is one small glass. Its step scatters from glass to glass by 0.6 to 1.2 V, depending on the layer, so only the mean of many is a prediction. A state's shares are as the DFT code divides it among the atoms, and another division would give other shares.", "zero_of_the_shifts": "The blank only adds HfO₂ to HfO₂, which should shift nothing, yet its vacuum step lies 0.26 ± 0.05 V from that of the stack with no layer, for an unknown cause. So the zero of these shifts is unsure by about that much, and those from the blank were mostly more negative than the measured ones. This layer's mean shift is negative from the blank and positive from the stack with no layer, so the calculation doesn't show which way it moves a threshold.", "threshold_shift_of_all_cells_V": {"mean": -0.238, "standard_error": 0.08, "cells": 124, "mean_from_the_stack_with_no_layer": 0.026}, "r2SCAN": {"vacuum_step_hafnia_less_silica_eV": -1.958, "slab_gap_eV": 2.804, "highest_filled_state_shares": {"O": 0.82, "Si": 0.0, "Hf": 0.02, "Mo": 0.01, "Pa": 0.15}, "lowest_empty_state_shares": {"O": 0.33, "Si": 0.01, "Hf": 0.02, "Mo": 0.5, "Pa": 0.15}, "threshold_shift_V": 0.457, "largest_force_left_eV_per_angstrom": 0.098, "dopants": {"Mo": {"effective_coordination_number": 3.85, "oxygen_bond_angstrom": 1.785, "share_of_its_oxygens_on_Si": 0.16, "share_of_its_oxygens_on_Hf": 0.44}, "Pa": {"effective_coordination_number": 4.16, "oxygen_bond_angstrom": 2.135, "share_of_its_oxygens_on_Si": 0.18, "share_of_its_oxygens_on_Hf": 0.36}}, "Si_O_Si_bridges": 44, "oxygens_on_one_Si": 8, "O_O_bonds": 0}, "structure_from_the_learned_potentials": {"cell_angstrom": [10.5, 10.5, 31.0], "elements": "O Si O O O O Si O O O Si O O O Si O O Si O Si O Si O O O Si O Si Si O Si Si O O O O Si O O O O O Si O O O O O Si Si Si Si O O O O O O O O Si O O Si Si Si O O Si O Si O O Hf O Hf Hf Hf Hf O Hf O Hf Hf O O Hf O Hf O Hf O Hf O O Hf O O O Hf O Hf O O O O O O O O O O Hf O O O O O O O O O O O Hf Hf Hf O Hf O O Hf O O O O Hf O Hf O Hf O O O Mo O O Mo Mo Mo Mo O O Mo O Pa O O O O O O O O O O O O O O O O O Pa O", "tags": "0101000010011010010001010111010000100011110111101101010110111110100100111122112212211212121122221111122122211221212221111222122111121211122221211111111111111111111111111111111", "positions_angstrom": [[2.121, 7.28, 5.468], [5.951, 8.73, 10.169], [10.264, 1.556, 8.203], [6.21, 9.755, 14.006], [2.691, 8.242, 7.957], [8.355, 8.876, 7.022], [4.831, 10.38, 6.352], [0.05, 10.174, 6.242], [1.746, 0.529, 19.061], [6.27, 8.581, 8.59], [0.687, 0.964, 6.979], [1.962, 9.077, 11.554], [0.328, 1.527, 12.529], [10.127, 7.461, 5.839], [1.326, 7.576, 11.578], [0.096, 8.623, 8.255], [5.405, 4.219, 6.618], [6.264, 5.821, 10.128], [1.073, 3.748, 7.808], [0.381, 2.865, 8.962], [3.674, 9.359, 5.773], [8.677, 4.322, 10.608], [3.021, 3.514, 5.945], [6.516, 7.318, 10.65], [0.8, 4.905, 5.484], [6.453, 5.464, 13.011], [4.965, 0.204, 16.487], [6.882, 2.709, 12.394], [0.868, 6.426, 6.052], [7.716, 5.258, 9.721], [1.425, 3.586, 6.232], [3.498, 0.993, 8.574], [4.831, 1.484, 5.878], [4.603, 10.494, 7.944], [6.636, 9.859, 11.142], [6.742, 6.724, 6.861], [9.913, 8.779, 6.793], [4.023, 2.496, 8.176], [3.258, 0.556, 10.109], [1.177, 4.087, 12.406], [8.416, 9.274, 13.09], [6.986, 3.978, 13.457], [6.857, 8.356, 7.104], [7.829, 3.059, 11.139], [2.18, 6.535, 12.508], [1.325, 2.492, 10.216], [5.778, 5.191, 11.548], [1.055, 6.288, 7.67], [2.148, 5.088, 13.257], [4.067, 2.767, 13.04], [1.317, 7.613, 8.56], [9.288, 6.464, 12.785], [0.813, 2.128, 5.83], [9.325, 5.122, 11.862], [2.126, 0.716, 7.722], [2.803, 2.082, 12.309], [1.6, 5.385, 14.768], [6.137, 9.443, 6.108], [7.39, 1.257, 12.886], [1.435, 7.076, 10.052], [3.39, 9.812, 11.174], [9.762, 3.806, 9.584], [3.572, 4.304, 13.343], [5.452, 5.758, 7.231], [7.116, 10.16, 12.687], [3.242, 7.932, 6.44], [4.287, 6.706, 6.624], [4.353, 8.75, 10.412], [4.372, 2.923, 6.633], [5.309, 5.519, 8.838], [1.37, 2.583, 11.822], [9.86, 4.822, 16.459], [3.714, 1.986, 21.373], [9.94, 9.107, 21.377], [2.592, 3.389, 23.511], [4.343, 4.803, 23.997], [6.006, 5.66, 20.936], [9.436, 6.214, 21.166], [4.342, 10.05, 24.01], [6.097, 5.915, 23.716], [7.836, 0.71, 20.012], [9.591, 3.385, 23.515], [0.842, 4.8, 23.997], [2.652, 7.541, 21.524], [7.34, 4.079, 17.419], [2.592, 0.663, 23.714], [9.574, 3.251, 21.208], [4.341, 8.676, 25.482], [4.289, 10.475, 14.507], [7.839, 3.428, 25.47], [6.085, 8.914, 21.283], [6.795, 9.416, 19.359], [9.593, 2.134, 25.099], [2.592, 8.637, 23.527], [4.339, 3.431, 25.468], [0.844, 10.049, 24.01], [5.992, 0.574, 21.01], [7.438, 7.169, 21.076], [0.896, 2.35, 20.752], [2.454, 3.785, 21.181], [4.255, 10.313, 19.16], [7.844, 4.801, 24.0], [0.842, 6.235, 25.528], [9.867, 7.792, 19.766], [4.343, 0.992, 25.527], [6.09, 3.391, 23.513], [6.09, 8.638, 23.527], [0.869, 2.946, 17.786], [7.934, 4.821, 21.917], [0.843, 0.991, 25.529], [0.845, 3.429, 25.468], [9.694, 10.375, 19.871], [2.593, 7.382, 25.106], [6.22, 3.554, 20.142], [7.848, 6.235, 25.53], [9.592, 0.658, 23.719], [6.095, 0.663, 23.716], [2.252, 8.705, 20.03], [0.607, 7.358, 21.862], [4.448, 1.952, 14.363], [7.91, 2.061, 21.58], [9.594, 5.913, 23.712], [9.591, 8.634, 23.525], [4.343, 6.236, 25.526], [5.74, 2.393, 21.694], [7.841, 10.048, 24.012], [6.093, 2.139, 25.097], [1.545, 6.182, 17.461], [2.755, 0.282, 20.783], [5.224, 5.626, 19.116], [4.643, 3.51, 17.426], [2.594, 2.139, 25.096], [4.114, 9.642, 21.871], [2.591, 5.915, 23.712], [7.991, 9.748, 21.827], [10.005, 7.71, 16.575], [3.362, 5.272, 18.484], [7.843, 0.99, 25.532], [9.594, 7.381, 25.106], [0.843, 8.676, 25.482], [6.094, 7.384, 25.108], [4.489, 4.493, 21.899], [7.838, 8.675, 25.484], [2.619, 5.87, 20.36], [0.364, 6.069, 16.039], [0.625, 2.427, 15.151], [4.066, 8.359, 15.027], [0.278, 1.629, 18.638], [6.14, 3.252, 18.248], [5.029, 7.008, 15.584], [0.622, 0.974, 14.316], [2.172, 0.161, 14.592], [4.064, 5.903, 16.53], [5.451, 9.828, 17.963], [9.791, 6.62, 14.323], [8.277, 8.788, 15.2], [10.279, 0.435, 17.435], [10.251, 7.532, 11.995], [6.597, 1.453, 18.396], [7.651, 6.586, 13.024], [2.926, 3.597, 19.304], [7.431, 9.605, 16.733], [9.121, 2.275, 19.362], [1.049, 10.172, 21.906], [4.796, 7.254, 21.351], [0.651, 4.645, 21.931], [4.051, 10.232, 12.558], [9.821, 10.438, 14.918], [9.562, 4.805, 19.928], [4.995, 8.213, 17.516], [5.322, 6.09, 14.003], [2.078, 9.042, 17.021], [5.311, 2.626, 12.007], [0.743, 8.79, 18.246], [6.781, 7.172, 15.881]]}, "structure_after_r2SCAN": {"cell_angstrom": [10.5, 10.5, 31.0], "elements": "O Si O O O O Si O O O Si O O O Si O O Si O Si O Si O O O Si O Si Si O Si Si O O O O Si O O O O O Si O O O O O Si Si Si Si O O O O O O O O Si O O Si Si Si O O Si O Si O O Hf O Hf Hf Hf Hf O Hf O Hf Hf O O Hf O Hf O Hf O Hf O O Hf O O O Hf O Hf O O O O O O O O O O Hf O O O O O O O O O O O Hf Hf Hf O Hf O O Hf O O O O Hf O Hf O Hf O O O Mo O O Mo Mo Mo Mo O O Mo O Pa O O O O O O O O O O O O O O O O O Pa O", "tags": "0101000010011010010001010111010000100011110111101101010110111110100100111122112212211212121122221111122122211221212221111222122111121211122221211111111111111111111111111111111", "positions_angstrom": [[2.121, 7.28, 5.468], [5.931, 8.708, 10.159], [10.264, 1.556, 8.203], [6.246, 9.691, 13.985], [2.691, 8.242, 7.957], [8.355, 8.876, 7.022], [4.831, 10.38, 6.352], [0.05, 10.174, 6.242], [1.879, 0.373, 18.97], [6.27, 8.581, 8.59], [0.687, 0.964, 6.979], [1.968, 9.045, 11.563], [0.295, 1.479, 12.491], [10.127, 7.461, 5.839], [1.348, 7.533, 11.571], [0.096, 8.623, 8.255], [5.405, 4.219, 6.618], [6.257, 5.805, 10.127], [1.073, 3.748, 7.808], [0.381, 2.865, 8.962], [3.674, 9.359, 5.773], [8.652, 4.287, 10.593], [3.021, 3.514, 5.945], [6.468, 7.298, 10.667], [0.8, 4.905, 5.484], [6.456, 5.404, 12.986], [5.0, 0.089, 16.432], [6.858, 2.66, 12.361], [0.868, 6.426, 6.052], [7.725, 5.276, 9.728], [1.425, 3.586, 6.232], [3.498, 0.993, 8.574], [4.831, 1.484, 5.878], [4.603, 10.494, 7.944], [6.627, 9.831, 11.124], [6.742, 6.724, 6.861], [9.913, 8.779, 6.793], [4.023, 2.496, 8.176], [3.248, 0.546, 10.106], [1.165, 4.048, 12.4], [8.438, 9.227, 13.046], [6.979, 3.916, 13.433], [6.857, 8.356, 7.104], [7.775, 3.026, 11.085], [2.216, 6.484, 12.475], [1.331, 2.492, 10.208], [5.78, 5.132, 11.525], [1.055, 6.288, 7.67], [2.161, 5.04, 13.227], [4.044, 2.693, 13.04], [1.317, 7.613, 8.56], [9.285, 6.4, 12.764], [0.813, 2.128, 5.83], [9.309, 5.039, 11.873], [2.126, 0.716, 7.722], [2.761, 2.015, 12.332], [1.607, 5.353, 14.732], [6.137, 9.443, 6.108], [7.387, 1.216, 12.851], [1.456, 7.064, 10.041], [3.385, 9.786, 11.148], [9.742, 3.782, 9.574], [3.568, 4.237, 13.324], [5.452, 5.758, 7.231], [7.129, 10.115, 12.658], [3.242, 7.932, 6.44], [4.287, 6.706, 6.624], [4.331, 8.728, 10.367], [4.372, 2.923, 6.633], [5.309, 5.519, 8.838], [1.348, 2.547, 11.813], [9.891, 4.791, 16.423], [3.844, 1.801, 21.276], [10.095, 8.939, 21.3], [2.748, 3.203, 23.414], [4.499, 4.617, 23.9], [6.15, 5.452, 20.813], [9.624, 6.055, 21.022], [4.498, 9.864, 23.913], [6.253, 5.729, 23.619], [7.966, 0.525, 19.912], [9.747, 3.2, 23.418], [0.998, 4.615, 23.9], [2.806, 7.4, 21.424], [7.412, 3.917, 17.299], [2.748, 0.477, 23.617], [9.675, 3.096, 21.114], [4.497, 8.491, 25.385], [4.299, 10.382, 14.46], [7.994, 3.242, 25.372], [6.249, 8.702, 21.169], [6.958, 9.24, 19.261], [9.749, 1.949, 25.002], [2.748, 8.451, 23.43], [4.495, 3.245, 25.37], [0.999, 9.863, 23.913], [6.128, 0.368, 20.929], [7.564, 6.974, 20.952], [1.004, 2.222, 20.602], [2.599, 3.616, 21.089], [4.427, 10.125, 19.081], [8.0, 4.615, 23.903], [0.998, 6.049, 25.43], [10.018, 7.634, 19.708], [4.499, 0.806, 25.43], [6.246, 3.205, 23.416], [6.246, 8.452, 23.43], [1.011, 2.856, 17.724], [8.118, 4.634, 21.811], [0.999, 0.805, 25.431], [1.001, 3.244, 25.37], [9.847, 10.19, 19.769], [2.749, 7.196, 25.009], [6.365, 3.35, 20.075], [8.004, 6.049, 25.433], [9.748, 0.472, 23.622], [6.25, 0.478, 23.619], [2.385, 8.52, 19.909], [0.782, 7.187, 21.785], [4.417, 1.86, 14.355], [8.05, 1.861, 21.498], [9.75, 5.727, 23.615], [9.747, 8.449, 23.428], [4.498, 6.05, 25.429], [5.883, 2.181, 21.611], [7.997, 9.863, 23.915], [6.249, 1.953, 25.0], [1.582, 6.081, 17.443], [2.954, 0.075, 20.647], [5.347, 5.352, 18.991], [4.758, 3.295, 17.27], [2.749, 1.954, 24.999], [4.249, 9.411, 21.769], [2.747, 5.729, 23.614], [8.142, 9.565, 21.735], [10.074, 7.685, 16.518], [3.433, 5.112, 18.412], [7.999, 0.804, 25.435], [9.75, 7.195, 25.009], [0.999, 8.49, 25.385], [6.25, 7.198, 25.011], [4.639, 4.314, 21.809], [7.994, 8.489, 25.386], [2.766, 5.682, 20.296], [0.414, 6.031, 16.028], [0.752, 2.301, 15.111], [4.111, 8.261, 14.979], [0.429, 1.543, 18.58], [6.219, 3.108, 18.152], [5.079, 6.932, 15.564], [0.649, 0.867, 14.249], [2.171, -0.012, 14.484], [4.132, 5.794, 16.5], [5.626, 9.704, 17.839], [9.752, 6.594, 14.31], [8.334, 8.679, 15.128], [10.444, 0.343, 17.357], [10.274, 7.448, 11.978], [6.703, 1.3, 18.33], [7.644, 6.536, 12.98], [3.083, 3.416, 19.217], [7.444, 9.53, 16.657], [9.243, 2.11, 19.268], [1.223, 9.992, 21.8], [4.95, 7.052, 21.201], [0.786, 4.475, 21.833], [4.095, 10.192, 12.512], [9.824, 10.368, 14.883], [9.728, 4.635, 19.803], [5.151, 8.078, 17.411], [5.323, 6.01, 13.977], [2.166, 8.859, 16.904], [5.282, 2.559, 11.999], [0.838, 8.784, 18.155], [6.859, 7.12, 15.754]]}, "run_times": ["melt and quench of 2 cells with the learned potential PET-MAD, 64 runs (175 atoms): 2,319 to 5,600 s each on 4 vCPUs (AMD EPYC, Intel Xeon).", "r²SCAN relaxation, 127 runs (175 atoms): 278 to 2,631 s each on 16 vCPUs (AMD EPYC, Intel Xeon).", "HSE06 single point, 4 runs (175 atoms): 526 to 1,227 s each on 16 vCPUs (AMD EPYC, Intel Xeon)."]}